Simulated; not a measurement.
{"formula": "Hf7ZrO16", "space_group": "I-4m2", "property": "spin–orbit splittings at the band edges", "method": {"name": "r²SCAN with spin–orbit coupling", "program": "dft", "known_error": "In our tests on 11 semiconductors with no atom heavier than tellurium, r²SCAN's split-off energies were typically 5% under the measured ones (in Carrier and Wei, arXiv:cond-mat/0403409), while its gaps are usually too narrow, and its spin splittings have had only one test against measurement (Sakano et al., arXiv:1205.3005)."}, "notes": ["The bands, and so the gap, were made self-consistent with spin–orbit coupling, with no atom moved.", "Coordinates of k are in the reciprocal axes of the conventional cell.", "The remaining notes are on the crystal's structure and ground state.", "The gap in r²SCAN is typically 20 to 30% too narrow, by our tests."], "values": {"r²SCAN_gap_without_the_coupling_eV": 5.1, "r²SCAN_gap_with_the_coupling_eV": 5.1, "valence_top_at": "zone-boundary point k = (0, 0, 1)", "conduction_bottom_at": "Γ", "valence_spin_splitting_meV": 0, "conduction_spin_splitting_meV": 0, "conduction_spin_splitting_coefficient_α_eV_Å": "under 0.05"}, "structure": {"cell": {"a": 7.16, "c": 10.412}, "sites": [["Hf", "2a", 0, 0, 0], ["Hf", "4f", 0, 0.5, 0.0005], ["Hf", "8h", 0.2501, 0.7501, 0.25], ["Zr", "2b", 0, 0, 0.5], ["O", "8i", 0.2484, 0, 0.152], ["O", "8i", 0.2504, 0, 0.9021], ["O", "8i", 0.2503, 0, 0.6521], ["O", "8i", 0.2515, 0, 0.4013]], "relaxed_in": "r²SCAN", "starting_structure": "an ordered model of a disordered alloy, made by putting other elements into a structure from the Materials Project or the Crystallography Open Database and relaxing it with the learned potential PET-OMat"}, "ground_state": {"method": "r²SCAN", "program": "dft", "energy_above_hull_meV_per_atom": 45, "magnetic_order": "none"}, "notes_on_the_results": {"notes": ["Without the coupling, neither edge is a threefold level that lies clear of the other bands, so no split-off energy is given.", "Spins at the valence edge: the band's two branches lie within 1 meV of each other. At the zone-boundary point k = (0, 0, 1) the level is fourfold, or nearly, so no one linear coefficient describes it.", "Spins at the conduction edge: the band's two branches lie within 1 meV of each other. Near Γ they have no splitting that is linear in k, or one with a coefficient under 0.05 eV Å."]}, "run_times": {"this_property": ["r²SCAN+SOC single point with band energies (24 atoms, 75 k-points, with a search for the band edges over many further k-points): 1.8 min on 16 vCPUs (AMD EPYC)."]}}